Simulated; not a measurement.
{"formula": "Ca8ZnIn2", "space_group": "Immm", "property": "Bader charges", "method": {"name": "r²SCAN, with Bader's analysis of the density", "program": "our DFT code", "known_error": "In our tests on over 100 crystals, our DFT code's and VASP's mean charges of an element differed by 0.01 e in the median, and by about 0.3 e at most, in perchlorates, where our DFT code's match a calculation with all the electrons."}, "notes": ["Sites are numbered by element in the order of the structure's list, and are given only where an element's atoms differ by 0.05 e or more.", "A Bader charge is not an oxidation state: in a salt it's usually smaller, and in an alloy it also counts how the atoms share the space.", "Our own script averages the atoms' charges, and gives any maximum of the density on a bond between two like atoms of a non-metal or metalloid to those atoms.", "The remaining notes are on the crystal's structure and ground state.", "r²SCAN can give a metal moments that are too large, or that the real one lacks, and can choose the wrong order."], "caution": "Some of these results are doubtful; see the notes after them.", "values": {"mean_charges_e": null}, "structure": {"cell": {"a": 5.416, "b": 8.925, "c": 14.827}, "sites": [["Ca", "4g", 0, 0.3209, 0], ["Ca", "4i", 0, 0, 0.1351], ["Ca", "8l", 0, 0.2162, 0.3444], ["Zn", "2b", 0, 0.5, 0.5], ["In", "4j", 0.5, 0, 0.3024]], "relaxed_in": "r²SCAN", "starting_structure": "a calculated one from the Alexandria database"}, "ground_state": {"method": "r²SCAN", "program": "our DFT code", "energy_above_hull_meV_per_atom": 89, "magnetic_order": "ferromagnetic", "kind_of_order_is_decided_in_this_method": false}, "notes_on_the_results": {"notes": ["A run for this analysis departs from the ground state's: a moment differs by 0.47 μB. So one of the two isn't converged, or they are in different states. For that reason its figures, which follow, don't count as the crystal's values.", "Bader charges, in e, as each element's mean: Ca +1.12, Zn −2.74 and In −3.12.", "Where an element's atoms differ, their charges by site are: Ca1 +0.96, Ca2 +1.09 and Ca3 +1.22.", "The atoms' regions have mean volumes, in Å³, of: Ca 19.9, Zn 61.3 and In 68.8.", "The remaining notes are on the crystal's structure and ground state.", "Another structure of this formula, one from Alexandria in space group C2/m, lies 78 meV per atom below the crystal.", "The magnetic order is undecided, since a rougher run with opposed spins, which are slight within the atomic spheres, ended near or below parallel spins and wasn't followed up."]}, "run_times": {"this_property": ["Our DFT code, r²SCAN single point with Bader charges (11 atoms, 240 k-points, spin-polarised): 1.8 min on 16 vCPUs (Intel Xeon)."]}}